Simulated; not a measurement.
{"film": "amorphous In–Ga–Zn oxide (In:Ga:Zn = 3:1:1)", "defect": "one added H", "method": "Plane-wave PAW DFT in VASP 6.6.1, with the potentials In_d, Ga_d_GW, Zn, O and H, at 450 eV, in a periodic amorphous cell of about 72 metal atoms, made self-consistent at the one k-point (¼, ¼, ¼). Each run begins with a rough one in PBEsol, which in a charged cell gives a BRMIX warning, as it starts from neutral atoms. Every run is a single point at a structure that r²SCAN relaxed in our DFT code, in a cell that a learned potential had quenched. A defect's structure is a minimum from a search about one site. It needn't be the lowest there, nor its charge the stable one. The cell has one defect for about 100 O, and a uniform background cancels any charge. Its O are matched to the perfect film's by the least movement, which also names any vacant site, and a distance from the defect is from the nearest of that site and its H. r²SCAN and LAK are meta-GGAs, and HSE06 is a screened hybrid. A quadrupole coupling, as NMR sees it, is C_Q = eQV_zz/h, where V_zz is the largest principal value in size of the electric field gradient at the nucleus, with the atoms at rest and no spin. η is that tensor's asymmetry, from 0 to 1, and near 1 the sign of C_Q means little. Q is 2.85783 for ²H, −25.58 for ¹⁷O, 772 for ¹¹⁵In, 107 for ⁷¹Ga and 122 for ⁶⁷Zn, in mb (Pyykkö, Mol. Phys. 116, 1328, 2018), the last good to 8%. The cores are frozen, so their polarisation is left out. The atoms described are any H, any hydroxyl's O, the nearest metal to any H on metal and, where electrons are trapped, the nearby metal or pair of metals whose spheres gain most s electrons in r²SCAN. Beside an H, those must also match the metals that hold the electrons in our DFT code. If that leaves no O or no metal, the most changed one is added, which is that within 4 Å whose 1s level the defect moves most, up or down. In, Ga and Zn count as bonded to O within 2.65, 2.35 and 2.5 Å, and to H within 2.45, 2.2 and 2.25, and H to O within 1.3.", "film's_making": "The film is modelled by 8 cubic, periodic and stoichiometric cells of 168 atoms, with no surface and no hydrogen of their own. A learned potential cooled each from a melt, at 10 K/ps from 1,900 to 700 K, at no pressure. r²SCAN relaxed the cells to zero pressure, though a cube keeps a shear stress of about 1 GPa, and aged them: it put a vacancy (neutral, and +2) or a proton at each O, or a hydride beside each metal atom, relaxed, undid that and relaxed again, and kept any form that was over 0.04 eV lower with no O–O or metal–metal bond. A wider search can still find lower ones. A sputtered or ALD film isn't made so, and its structure may differ.", "known_errors": "Against PySCF's r²SCAN with all electrons in 11 small molecules, the gradients at In, Ga and Zn were on average 10 to 12% too small with the usual potentials, and 2 to 4% with semicore ones, which free the next s and p shells. With either they were about 4% too small at O, and 3% too large at H. In four cells of amorphous InGaZnO₄, semicore potentials raised In's by 10%, Ga's by 9% and Zn's by 4%. No value here is corrected for that. In five defects' cells with the usual potentials, a cutoff of 600 eV or four k-points moved an element's in r²SCAN by under 1% on average. No larger cell was tried, and no second code has repeated a film.", "lab_check": "Against seven measured couplings of Zn, Ga and O in crystalline oxides and hydroxides, r²SCAN's median miss was 20%, which misses our bar of 15%, LAK's 20% and HSE06's 18%. r²SCAN's were 20 to 26% too small at three Ga, 43% at the one Zn, and up to 17% too large at three O. With semicore potentials, which we tried afterwards, its median miss was 18%. We found none at In or H, or in a film.", "series": "Quadrupole couplings: added H atoms in amorphous In–Ga–Zn oxide (In:Ga:Zn = 3:1:1)", "cell": {"name": "cell 8, site 148", "atoms_with_no_defect": "In42 Ga14 Zn14 O98", "side_Å": 12.97, "film's_density_g/cm³": 6.27}, "charge": "−1", "hydrogen_is": "a hydroxyl", "atoms_within_4_Å_of_the_defect_or_described_below,_by_their_numbers_in_this_cell,_xyz_in_Å": "H 168: 0.00 0.00 0.00; O 114: 0.11 -0.57 -0.79; O 116: 0.23 1.52 1.49; O 148: -1.24 -1.32 1.42; Ga 54: -0.09 0.13 -2.54; In 0: -0.84 2.44 -0.06; In 30: 2.07 -1.52 -0.22; Ga 55: -1.89 -1.83 -0.28; O 90: 1.72 -1.19 1.83; O 151: -2.67 1.23 0.67; O 71: -1.28 1.53 -2.27; O 149: 3.03 0.44 0.08; O 87: 0.94 2.64 -1.28; In 36: 2.12 0.87 2.10; Ga 50: -2.27 -0.07 2.34; O 91: -2.94 -0.71 -1.34; In 21: 0.29 -2.69 2.25; O 141: -0.97 -3.36 -0.99; O 100: 2.07 -2.16 -2.25; O 163: -0.66 -1.41 -3.42; In 3: 2.99 2.19 -1.06; O 143: 1.42 0.44 -3.57; O 154: 1.65 -3.54 0.58; In 19: -2.11 4.80 -1.23", "about_this_form": ["Its H is bonded as at charge +1, and metals nearby trap the two further electrons. Except in Ga-rich films with no In, such forms nearly always lie over their site's form at +1 in HSE06, even with the Fermi level at the conduction edge."], "nuclei": [{"nucleus": "²H of atom 168", "is": "a hydroxyl's H", "neighbours_(and_how_many_O_each_metal_has)": "nearest O at 0.979 and 2.14 Å; its O has Ga at 1.90 Å (4 O), In at 2.25 Å (6 O)", "C_Q_MHz": {"r²SCAN": 0.253, "LAK": 0.252, "HSE06": 0.255}, "η": {"r²SCAN": 0.07, "LAK": 0.07, "HSE06": 0.07}}, {"nucleus": "¹⁷O of atom 114", "is": "a hydroxyl's O", "neighbours_(and_how_many_O_each_metal_has)": "Ga at 1.90 Å (4 O), In at 2.25 Å (6 O); H at 0.979 Å", "from_the_defect_Å": 0.98, "in_the_perfect_film": "Ga at 1.85 Å (4 O), Ga at 2.05 Å (6 O), In at 2.26 Å (6 O), In at 2.33 Å (6 O)", "moved_from_there_Å": 0.24, "in_the_perfect_film_in_r²SCAN": {"C_Q_MHz": 1.98, "η": 0.61}, "C_Q_MHz": {"r²SCAN": -6.01, "LAK": -6.25, "HSE06": -6.03}, "η": {"r²SCAN": 0.49, "LAK": 0.45, "HSE06": 0.51}}, {"nucleus": "¹¹⁵In of atom 19", "is": "a metal with a share of the trapped electrons", "neighbours": "O at 2.08, 2.14 and 2.17 Å; nearest metal In at 2.93 Å", "from_the_defect_Å": 5.39, "in_the_perfect_film": "O at 2.07, 2.09, 2.14, 2.15, 2.31 and 2.40 Å; nearest metal Zn at 2.77 Å", "moved_from_there_Å": 1.81, "s_electrons_gained_in_r²SCAN": 0.21, "in_the_perfect_film_in_r²SCAN": {"C_Q_MHz": 131, "η": 0.82}, "C_Q_MHz": {"r²SCAN": -250, "LAK": -266, "HSE06": -268}, "η": {"r²SCAN": 0.48, "LAK": 0.46, "HSE06": 0.47}}, {"nucleus": "¹¹⁵In of atom 0", "is": "a metal with a share of the trapped electrons", "neighbours": "O at 2.10, 2.16, 2.21, 2.32 and 2.43 Å; nearest metal In at 2.93 Å", "from_the_defect_Å": 2.58, "in_the_perfect_film": "O at 2.05, 2.13, 2.18, 2.24, 2.33 and 2.38 Å; nearest metal Ga at 3.09 Å", "moved_from_there_Å": 0.75, "s_electrons_gained_in_r²SCAN": 0.07, "in_the_perfect_film_in_r²SCAN": {"C_Q_MHz": 183, "η": 0.5}, "C_Q_MHz": {"r²SCAN": 247, "LAK": 250, "HSE06": 264}, "η": {"r²SCAN": 0.51, "LAK": 0.56, "HSE06": 0.52}}], "other_atoms_within_4_Å": {"columns": "the atom (and its neighbours), its distance from the defect in Å, C_Q in MHz in the perfect film in r²SCAN, the same here in r²SCAN, LAK and HSE06, and η here in r²SCAN", "rows": ["O 116 (In3) 2.14 4.23 4.15 3.75 4.44 0.88", "O 148 (InGa2) 2.30 6.32 6.65 6.32 6.85 0.29", "Ga 54 (4 O) 2.55 -14.6 -13.9 -14.0 -14.6 0.99", "In 30 (6 O) 2.58 -240 -211 -209 -225 0.24", "Ga 55 (4 O, was 6 O) 2.65 16.8 -8.3 -8.5 -8.6 0.29", "O 90 (In3) 2.78 4.42 3.67 3.27 3.99 0.76", "O 151 (In2Ga2, was InGa3) 3.01 3.33 1.78 1.70 1.78 0.34", "O 71 (In3Ga) 3.02 2.91 -3.49 -3.41 -3.57 0.91", "O 149 (In4) 3.06 -1.17 1.49 1.40 1.56 0.73", "O 87 (In3) 3.08 4.88 4.47 4.02 4.75 0.53", "In 36 (6 O) 3.11 187 171 169 181 0.27", "Ga 50 (5 O) 3.26 22.4 -23.5 -23.8 -24.4 0.27", "O 91 (InGa2) 3.31 4.48 5.04 4.83 5.16 0.77", "In 21 (5 O) 3.52 -179 237 234 249 0.86", "O 141 (In3Ga) 3.63 4.02 4.02 3.79 4.24 0.53", "O 100 (In4) 3.75 3.26 3.36 3.09 3.61 0.45", "O 163 (InGa2, was In2Ga2) 3.76 4.71 5.20 4.85 5.41 0.32", "In 3 (5 O, was 4 O) 3.85 -109 -129 -128 -136 0.29", "O 143 (In2Ga) 3.87 5.30 5.35 4.88 5.68 0.57", "O 154 (In4) 3.95 3.09 2.76 2.57 2.90 0.60"]}, "run_times": ["r²SCAN ground state, with core levels and field gradients, in VASP, 2 runs (168 to 169 atoms): 456 to 690 s each on 16 vCPUs (AMD EPYC, Intel Xeon).", "LAK ground state, with core levels and field gradients, in VASP (169 atoms): 856 s on 16 vCPUs (AMD EPYC).", "HSE06 ground state, with core levels and field gradients, in VASP (169 atoms): 4,244 s on 16 vCPUs (AMD EPYC)."]}